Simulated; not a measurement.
{"formula": "SrCa2ZnF8", "space_group": "P2/m", "property": "elastic stiffness", "method": {"name": "r²SCAN, from the stresses under strains of about 1% with the atoms relaxed, at 0 K", "program": "dft", "known_error": "In our tests of r²SCAN on semiconductors and insulators without moments, the bulk modulus was typically 6% from the measured one (167 crystals), and the shear modulus 4%, mostly too high (57)."}, "notes": ["The constants are the independent ones, in Voigt's notation, with x along a and y in the plane of a and b.", "The remaining notes are on the crystal's structure and ground state.", "The gap of a halide in r²SCAN is typically 25 to 35% too narrow, by our tests."], "structure": {"cell": {"a": 3.96, "b": 7.546, "c": 5.394, "beta": 94.49}, "sites": [["Sr", "1a", 0, 0, 0], ["Ca", "2l", 0.5, 0.2639, 0.5], ["Zn", "1b", 0, 0.5, 0], ["F", "2m", 0.4885, 0, 0.7345], ["F", "2n", 0.4381, 0.5, 0.2313], ["F", "4o", 0.0345, 0.2755, 0.753]], "relaxed_in": "r²SCAN", "starting_structure": "a calculated one from the Alexandria database"}, "values": {"bulk_modulus_GPa": null, "shear_modulus_GPa": null, "young_modulus_GPa": null, "poisson_ratio": null, "elastically_stable": false, "elastic_constants_GPa": {"C11": 110, "C12": 69.0, "C13": 54.3, "C22": 132, "C23": 50.1, "C33": 167, "C44": -4.2, "C55": 26.4, "C66": 50.0, "C15": 3.7, "C25": 7.1, "C35": -1.8, "C46": 10.9}, "density_g_per_cm3": 3.98}, "ground_state": {"method": "r²SCAN", "program": "dft", "energy_above_hull_meV_per_atom": 68, "magnetic_order": "none"}, "notes_on_the_results": {"notes": ["The crystal is mechanically unstable, and has no moduli: a strain in the proportions ε₄ = 1, ε₆ = −0.2 lowers its energy."]}, "run_times": {"this_property": ["r²SCAN relaxation in a fixed cell for the elastic constants, 9 runs (12 atoms, 120 k-points): from 7 s (2 steps) to 15 s (5 steps) on 16 vCPUs (AMD EPYC), summing to 1.8 min."]}}